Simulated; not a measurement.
{"formula": "C2H7N7O3", "space_group": "Fdd2", "property": "orbital make-up of the electronic states", "method": {"name": "r²SCAN+rVV10, with Löwdin's projections of the states", "program": "our DFT code", "known_error": "In our tests on 61 crystals, our DFT code and VASP agreed within 0.05 eV on a centre and 1 point on a share nine times in ten, but another choice of orbitals often changes a share by 10 to 60% of itself, and typically moves a centre by 0.1 eV, or by 0.3 for an early metal's d and 0.7 for a metal's p."}, "notes": ["Our DFT code projects the states on free atoms' orbitals, made orthogonal by Löwdin's method, and our own script averages over energy, so counts and shares are approximate.", "A shell's centre is the mean energy of the middle 80% of its filled states, over all its element's atoms, and its marks are the means around their 10% and 90% points. Its count includes its share of the bonds, so a formally empty shell has one too.", "Energies are from the valence-band top, and states are counted down to −12 eV. A shell may have gaps between its marks, so its centre is a mean and needn't be a level. Weight in a distant band can pull a mark far out, and the centre too.", "The shares of the highest filled and the lowest empty state are means over any states that are degenerate with them. Those within 0.3 eV can differ, since a flatter band nearby can outweigh that state.", "The rest of the states lies in shells that aren't named, such as most elements' outer s, or in no orbital, as between the atoms.", "The remaining notes are on the crystal's structure and ground state.", "In a crystal of molecules, the gap in r²SCAN+rVV10 was typically 35 to 45% narrower than by G₀W₀ in our tests."], "caution": "Some of these results are doubtful; see the notes after them.", "structure": {"cell": {"a": 17.948, "b": 30.478, "c": 5.434}, "sites": [["C", "16b", 0.0924, 0.1587, 0], ["C", "16b", 0.1168, 0.2389, 0.0491], ["H", "16b", 0.0601, 0.14, 0.8675], ["H", "16b", 0.0544, 0.3331, 1.0003], ["H", "16b", 0.0692, 0.1553, 0.1846], ["H", "16b", 0.0774, 0.4596, 0.5804], ["H", "16b", 0.0742, 0.0175, 0.0714], ["H", "16b", 0.0999, 0.3976, 0.2497], ["H", "16b", 0.1114, 0.0807, 0.6156], ["O", "16b", 0.0159, 0.1152, 0.5084], ["O", "16b", 0.0326, 0.0511, 0.3448], ["O", "16b", 0.0614, 0.4085, 0.7317], ["N", "16b", 0.0043, 0.4142, 0.8609], ["N", "16b", 0.046, 0.2186, 0.7371], ["N", "16b", 0.0477, 0.2602, 0.7331], ["N", "16b", 0.0888, 0.2043, 0.9271], ["N", "16b", 0.091, 0.2739, 0.9246], ["N", "16b", 0.0901, 0.4887, 0.4934], ["N", "16b", 0.1038, 0.3165, 0.9913]], "relaxed_in": "r²SCAN+rVV10", "starting_structure": "a measured one from the Crystallography Open Database"}, "values": {"filled_shells": {"C 2p": {"electrons_per_atom": 2.5, "centre_eV": -5.62, "lower_mark_eV": -9.6, "upper_mark_eV": -3.2}, "H 1s": {"electrons_per_atom": 0.6, "centre_eV": -6.42, "lower_mark_eV": -10.1, "upper_mark_eV": -3.1}, "O 2p": {"electrons_per_atom": 4.5, "centre_eV": -2.92, "lower_mark_eV": -8.1, "upper_mark_eV": -0.3}, "N 2p": {"electrons_per_atom": 3.1, "centre_eV": -5.37, "lower_mark_eV": -10.0, "upper_mark_eV": -0.8}}, "shares_within_0.3_eV_of_the_valence_band_top_percent": {"O 2p": 76, "N 2p": 21, "H 1s": 1, "C 2p": 1, "the rest": 1}, "shares_within_0.3_eV_of_the_conduction_band_bottom_percent": {"N 2p": 67, "O 2p": 25, "H 1s": 2, "the rest": 5}, "shares_of_the_highest_filled_state_percent": {"O 2p": 51, "N 2p": 46, "C 2p": 2, "H 1s": 1, "the rest": 1}, "shares_of_the_lowest_empty_state_percent": {"N 2p": 73, "O 2p": 18, "H 1s": 2, "C 2p": 1, "the rest": 6}}, "ground_state": {"method": "r²SCAN+rVV10", "program": "our DFT code", "energy_above_hull_meV_per_atom": 459, "magnetic_order": "none"}, "notes_on_the_results": {"notes": ["What a shell has below the lowest energy that is counted, as in the 2s bands of N, O and F, is left out, so its count can be short. That limit may run through a band here, so the marks and centres of H 1s may depend on it."]}, "run_times": {"this_property": ["Our DFT code, r²SCAN+rVV10 single point with density of states (76 atoms, 5×5×5 k-mesh, 11×11×11 k-mesh for the density of states): 12 min on 16 vCPUs (AMD EPYC)."]}}